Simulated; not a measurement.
{"formula": "GeSe", "space_group": "R3m", "property": "refractive index and optical absorption", "method": {"name": "r²SCAN by independent particles, moved to HSE06's gap, without excitons, local fields, phonons or spin–orbit coupling", "program": "dft", "known_error": "In our tests on 54 crystals with direct gaps over 1.2 eV, it missed the refractive index measured below the gap by 3% on average, while Abbe numbers were about a quarter too high, and absorption near the edge was often only half the measured."}, "notes": ["Local fields would lower the index and the absorption most for light polarised perpendicular to its layers. In our tests on four layered semiconductors, that index less the one within the layers was 0.2 to 0.6 too high, so a large birefringence may be half the real one, and a small one many times too small or of the wrong sign.", "Coordinates of k are in the reciprocal axes of the conventional cell."], "caution": "Some of these results are doubtful; see the notes after them.", "structure": {"cell": {"a": 3.914, "c": 10.776}, "sites": [["Ge", "3a", 0, 0, 0], ["Se", "3a", 0, 0, 0.4569]], "relaxed_in": "r²SCAN", "starting_structure": "a calculated one from the Alexandria database"}, "values": {"refractive_index_at_long_wavelengths": 4.38, "electronic_permittivity": 19.2, "refractive_index_at_589_nm": 4.94, "refractive_index_at_589_nm_by_polarisation": {"across c": 5.27, "along c": 4.2}, "birefringence_at_long_wavelengths": 0.143, "birefringence_at_589_nm": 1.066, "abbe_number": null, "onset_of_direct_absorption_at_1_per_μm_eV": 0.9, "onset_above_band_gap_eV": 0.29, "onset_of_direct_absorption_at_10_per_μm_eV": 1.44, "direct_absorption_at_589_nm_per_μm": 34, "efficiency_of_an_ideal_solar_cell_0.5_μm_thick_by_direct_absorption_percent": 15.9}, "measured": ["Measured on GeSe (Pnma): refractive index 4.25 (at 589 nm)."], "ground_state": {"method": "r²SCAN", "program": "dft", "energy_above_hull_meV_per_atom": 68, "magnetic_order": "none"}, "notes_on_the_results": {"notes": ["Every transition is moved up by 0.19 eV, which makes the least direct gap 0.86 eV, as in HSE06. The band gap in HSE06 is 0.61 eV, and without phonons nothing is absorbed between the two.", "The transition across r²SCAN's least direct gap, at the zone-boundary point k = (0.5, 0, 0.5), is allowed: its Kane energy 2|p|²/m is 1.19 eV, as a mean over polarisations (0.50 across c and 2.6 along c).", "Some polarisation reaches 1 per μm at 0.87 eV, and at 1.00 eV all of them do, a spread of 0.13 eV. By axis, it is first reached at 1.00 eV across c and 0.87 eV along c.", "Up to 8 eV, the mean ε₂, smoothed by 0.1 eV, has a peak of 27 at 3.2 eV.", "Light of 589 nm lies above the direct gap, so the index there is the real part of a complex one, which we haven't tested and which can change fast with the wavelength. The mean index rises by 0.1334 from 656 to 486 nm, for an Abbe number of 29.6, which doesn't count, since the crystal absorbs at or near those wavelengths.", "Sunlight (AM1.5G) offers 61.7 mA/cm² above the band gap of 0.61 eV, of which a film 500 nm thick on a mirror, with no reflection at its front, absorbs 51.0 by direct transitions. With only the radiative loss of a perfect absorber with that gap, a film's efficiency would be 15.9%.", "Spin–orbit coupling, which is left out, narrows the band gap by 0.07 eV, and may move the onsets by as much.", "The onsets share the error of HSE06's gap. In our tests on 27 semiconductors to which it gave under 1 eV, HSE06 missed the measured gap by 0.2 eV on average.", "The remaining notes are on the crystal's structure and ground state.", "Another structure of this formula, one from Alexandria in space group R-3m, lies 64 meV per atom below the crystal.", "Another structure of this formula, a measured one (COD 1528768) in space group Pnma, lies 31 meV per atom below the crystal.", "In r²SCAN, a gap as narrow as this crystal's is often half the real one, or less."]}, "run_times": {"this_property": ["HSE06 single point with band energies (2 atoms, 7×7×7 k-mesh, bands at 8 k-points): 11 s on 16 vCPUs (AMD EPYC).", "r²SCAN single point with independent-particle optics (2 atoms, 9×9×9 k-mesh, 25 bands, k·p interpolation between the k-points): 16 s on 4 vCPUs (AMD EPYC).", "r²SCAN single point with independent-particle optics (2 atoms, 9×9×9 k-mesh, 1 k-point for the optics, 4 empty bands): 6 s on 4 vCPUs (AMD EPYC).", "Together these used 4.4 vCPU-minutes."]}}